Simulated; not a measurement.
{"formula": "C6H3N2SBr", "space_group": "P-1", "property": "point defect", "of": {"defect": "Br vacancy"}, "method": {"name": "HSE06 supercell at one k-point, with the atoms held where r²SCAN+rVV10 left them after a search in PBEsol, and corrected for its size", "program": "VASP 6.6.1, with our DFT code for the band gap and the permittivities, and pydefect 0.10.1 for the correction", "known_error": "Seven anion vacancies' levels were 0.5 eV from measured ones on average."}, "notes": ["Charges from +3 to −1 were calculated, in a supercell of 104 atoms whose images lie 11.3 Å apart. There, at one mean-value k-point, away from Γ, VASP relaxed eight defect structures with PBEsol, and then, with r²SCAN+rVV10, the best at each charge that the defect held. A relaxation stops, often at its first step in the second functional, once it is predicted to gain under 4 meV more in the first or 8 meV in the second, and that gain is counted. One that runs out of steps may have up to 50 meV left. The size correction (after Kumagai and Oba) uses a static permittivity of 2.6 to 4.1 by axis.", "The remaining notes are on the crystal's structure and ground state.", "In a crystal of molecules, the gap in r²SCAN+rVV10 was typically 35 to 45% narrower than by G₀W₀ in our tests."], "caution": "Some of these results are doubtful; see the notes after them.", "values": {"host_band_gap_eV": 3.25, "stable_charges": [0], "further_charges_may_be_stable": true, "transition_levels": []}, "structure": {"cell": {"a": 6.982, "b": 7.142, "c": 7.582, "alpha": 68.84, "beta": 76.25, "gamma": 69.36}, "sites": [["C", "2i", 0.1661, 0.0702, 0.2378], ["C", "2i", 0.1914, 0.2553, 0.0927], ["C", "2i", 0.2012, 0.8892, 0.1953], ["C", "2i", 0.2539, 0.2609, 0.9057], ["C", "2i", 0.2625, 0.8874, 0.0043], ["C", "2i", 0.2908, 0.0762, 0.8589], ["H", "2i", 0.1224, 0.0733, 0.3839], ["H", "2i", 0.1641, 0.3949, 0.1322], ["H", "2i", 0.2769, 0.4016, 0.7961], ["N", "2i", 0.3053, 0.7253, 0.9374], ["N", "2i", 0.3563, 0.0499, 0.6852], ["S", "2i", 0.378, 0.8088, 0.7125], ["Br", "2i", 0.1789, 0.6375, 0.3869]], "relaxed_in": "r²SCAN+rVV10", "starting_structure": "a measured one from the Crystallography Open Database"}, "ground_state": {"method": "r²SCAN+rVV10", "program": "our DFT code", "energy_above_hull_meV_per_atom": 332, "magnetic_order": "none"}, "notes_on_the_results": {"notes": ["VASP then ran HSE06 on two of the defect's structures and on the perfect cell, with the atoms held. Those are the states that were stable in r²SCAN or might become so, and the hybrid hasn't tested any other charge. The valence-band top is the perfect cell's highest level, moved by r²SCAN's step from its k-point to the true top, and the gap of 3.2 eV is HSE06's by our DFT code.", "The defect is neutral at every Fermi level, with no level found in the gap. No positive state was found to be stable in the gap. No negative state was found to be stable in the gap (though the crossing (0/−1) lies only 0.09 eV inside the conduction band).", "Counting from the valence-band top, the study from r²SCAN+rVV10's energies, in the same gap, has no level in the gap.", "At a charge of 0, with one unpaired electron and 73% of the atoms' spin on one C, its nearest C (at first 1.89 Å away) moves about 0.1 Å outwards.", "In our runs such a defect very seldom keeps an odd electron at every Fermi level, so another stable charge and its level may well have been missed.", "HSE06 often makes so wide a gap too narrow, by a few tenths of an eV or, in the widest, by over 2 eV, so levels may lie further from one edge or both than is given, and one just inside the true gap may be missed."]}, "run_times": {"this_property": ["Our DFT code, r²SCAN single point, 2 runs (26 atoms): 5 s (36 k-points) and 12 s (120 k-points) on 16 vCPUs (AMD EPYC).", "Our DFT code, r²SCAN single point with band energies, 4 runs (26 atoms): from 7 s (36 k-points, bands at 44 k-points) to 12 s (36 k-points, bands at 145 k-points) on 16 vCPUs, summing to 36 s.", "Our DFT code, HSE06 single point with band energies (26 atoms, 36 k-points, bands at 3 k-points): 2.4 min on 16 vCPUs (Intel Xeon).", "Our DFT code, r²SCAN DFPT Γ-point phonons, permittivity and Born charges with their ground state (26 atoms, 48 k-points, further k-points of its own for the field's response): 69 s on 16 vCPUs (Intel Xeon).", "pydefect, finite-size charge corrections, 8 runs: 2 to 3 s each on 4 vCPUs (AMD EPYC), summing to 19 s.", "Its runs, timed or not, include those on the perfect crystal, and the semilocal search for the defect's structures."]}}